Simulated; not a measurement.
{"formula": "Mn3TeS8", "space_group": "R-3m", "property": "electric field gradients and quadrupole couplings", "method": {"name": "r²SCAN+rVV10", "program": "dft", "known_error": "In our tests on 74 crystals, none a known magnet or with a U, 83 quadrupole couplings lay typically 10% from the measured ones, but small ones can be far off, and in four salts with nearly degenerate d orbitals Fe's Mössbauer splittings were mostly 1.6 to 3 times too large."}, "notes": ["The gradients are for atoms at rest. Vzz is the tensor's principal value of largest size. A coupling is the size of eQVzz/h, for the isotope's tabulated quadrupole moment Q (Stone, IAEA, INDC(NDS)-0833, 2021). A site's number counts its element's sites in the structure's order.", "Spin–orbit coupling is left out, which can move the gradients at and beside Te. In our tests it moved some heavy elements' by next to nothing, and Bi's in Bi₂Se₃ by over half.", "The gradients are those of the magnetic state, whose order, uneven filling of the orbitals or slight distortion can give a site a gradient or an asymmetry that the structure's symmetry forbids. Where it makes a site's atoms differ, the largest is given. An NQR line leaves out the hyperfine field of that order, which would split it.", "The remaining notes are on the crystal's structure and ground state.", "Without a U, r²SCAN+rVV10 can turn an insulating sulfide or selenide with moments into a metal, as r²SCAN did GaV₄S₈ in our tests, though most such metals had no gap in HSE06 either.", "r²SCAN+rVV10 can give a metal moments that are too large, or that the real one lacks, and can choose the wrong order."], "caution": "Some of these results are doubtful; see the notes after them.", "values": {"sites": {"Mn": {"Vzz_1e21_V_per_m2": -0.94, "asymmetry": 0.21, "isotope": "55Mn", "quadrupole_coupling_size_MHz": 7.46, "highest_NQR_line_MHz": 2.22}, "Te": {"Vzz_1e21_V_per_m2": -0.28, "asymmetry": 0.02}, "S1": {"Vzz_1e21_V_per_m2": -2.64, "asymmetry": 0.0, "isotope": "33S", "quadrupole_coupling_size_MHz": 4.43, "highest_NQR_line_MHz": 2.21}, "S2": {"Vzz_1e21_V_per_m2": 5.43, "asymmetry": 0.61, "isotope": "33S", "quadrupole_coupling_size_MHz": 9.1, "highest_NQR_line_MHz": 4.82}}}, "structure": {"cell": {"a": 6.928, "c": 17.266}, "sites": [["Mn", "9d", 0.5, 0, 0.5], ["Te", "3b", 0, 0, 0.5], ["S", "6c", 0, 0, 0.2423], ["S", "18h", 0.1536, 0.8464, 0.0872]], "relaxed_in": "r²SCAN+rVV10", "starting_structure": "a calculated one from the Alexandria database"}, "ground_state": {"method": "r²SCAN+rVV10", "program": "dft", "energy_above_hull_meV_per_atom": 59, "magnetic_order": "ferromagnetic"}, "notes_on_the_results": {"notes": ["By Löwdin's projections, Mn's d orbitals hold 5.39 electrons, and dxy + dx²−y² − (dxz + dyz)/2 − dz² is −0.01, with z along the axis of Vzz. These counts move charge from anions to cations, so they compare only between sites with like neighbours, and to about 0.03 electron. A positive imbalance makes Vzz more positive, but uneven p orbitals, which aren't counted, often outweigh it.", "At Te, S1 and S2, a coarser mesh of k-points may change the gradient by up to a quarter, or by 0.04 × 10²¹ V/m² where it is small.", "The remaining notes are on the crystal's structure and ground state.", "The crystal's relaxation began in space group C2/m with 12 atoms in the primitive cell, and ended within 0.03 Å of the higher symmetry of space group R-3m."]}, "run_times": {"this_property": ["r²SCAN+rVV10 single point with electric field gradients, 2 runs (12 atoms, spin-polarised): 50 s (7×7×7 k-mesh) and 82 s (9×9×9 k-mesh) on 16 vCPUs (AMD EPYC).", "r²SCAN+rVV10 single point (12 atoms, 392 k-points, spin-polarised): 66 s on 16 vCPUs (AMD EPYC).", "Together these used 53 vCPU-minutes."]}}